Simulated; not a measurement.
{"formula": "V3O7", "space_group": "Pmmn", "property": "band gap and magnetic moments under pressure", "method": {"name": "r²SCAN+U+rVV10 (U = 1 eV on V), from cells of slightly less and more volume with the shape and atoms relaxed, at 0 K", "program": "dft", "known_error": "In our tests of r²SCAN on nine mostly stiff crystals without moments, the gap's dE/d ln V was on average 1.0 eV from the measured one and its dE/dP 7 meV per GPa, though a soft crystal's error per GPa can be many times that, and those tests say nothing of a magnet's slopes."}, "notes": ["The remaining notes are on the crystal's structure and ground state.", "r²SCAN+U+rVV10 can choose the wrong magnetic order, or give one to a crystal that really has none.", "A U can give moments to a compound with one d electron that really has none, as it does the metal SrVO₃, and VO₂, whose ions really pair."], "caution": "Some of these results are doubtful; see the notes after them.", "structure": {"origin_choice": 2, "cell": {"a": 5.393, "b": 10.659, "c": 4.196}, "sites": [["V", "2a", 0.25, 0.25, 0.119], ["V", "4e", 0.25, 0.5234, 0.8878], ["O", "2a", 0.25, 0.25, 0.4976], ["O", "4e", 0.25, 0.5294, 0.5128], ["O", "8g", 0.0206, 0.1144, 0.9988]], "relaxed_in": "r²SCAN+U+rVV10 (U = 1 eV on V)", "starting_structure": "a calculated one from the Materials Project"}, "values": {"gap_slope_with_pressure_meV_per_GPa": null, "gap_slope_with_log_volume_eV": null, "least_direct_gap_slope_with_log_volume_eV": 0.78, "log_moment_slope_with_log_volume": 0.07, "hydrostatic_bulk_modulus_GPa": 49.1}, "ground_state": {"method": "r²SCAN+U+rVV10", "program": "dft", "energy_above_hull_meV_per_atom": 43, "band_gap_eV": 0.94, "magnetic_order": "ferromagnetic", "kind_of_order_is_decided_in_this_method": false}, "notes_on_the_results": {"notes": ["With 2% less and more volume (steps of 0.02 in ln V), and the shape and atoms relaxed, in the same magnetic order, the pressure changes by +1.11 and −0.85 GPa, which is a bulk modulus of 49.1 GPa. Each 1% of volume changes a by −0.09%, b by 0.00% and c by 1.09%.", "The r²SCAN+U+rVV10 gap changes by −22 meV when squeezed and by +14 meV when stretched. Those make no single slope. The squeezed side alone gives a dE/d ln V of 1.11 eV and the stretched side 0.70, and neither counts as a result.", "The least direct gap changes by −17 meV when squeezed and by +14 meV when stretched, so its dE/d ln V is 0.78 eV and its dE/dP is −15.9 meV per GPa.", "The integral of the spin density's size, which is 0.14 μB per atom, changes by −0.15% when squeezed and by +0.12% when stretched, so d ln m/d ln V is 0.07. The net moment doesn't change.", "A slope of under 1 eV in the volume is within the method's error, so even its sign is unsure.", "The remaining notes are on the crystal's structure and ground state.", "The crystal's relaxation began in space group Pnma with 40 atoms in the primitive cell, and ended within 0.03 Å of the higher symmetry of space group Pmmn.", "Another structure of this formula, one from the Materials Project in space group C2/c, lies 36 meV per atom below the crystal.", "The magnetic order is undecided, since the lowest states are too close to rank with confidence."]}, "run_times": {"this_property": ["r²SCAN+U+rVV10 relaxation in a fixed cell, 6 runs (40 atoms, 90 k-points, spin-polarised): from 46 s (1 step) to 3.6 min (6 steps) on 16 vCPUs (Intel Xeon), summing to 13 min.", "r²SCAN+U+rVV10 single point, 3 runs (20 atoms, spin-polarised): from 14 s (168 k-points) to 15 s (180 k-points) on 16 vCPUs (Intel Xeon), summing to 43 s.", "r²SCAN+U+rVV10 single point with band energies, 3 runs (20 atoms, spin-polarised): from 23 s to 28 s (both of those: 168 k-points, bands at 39 k-points) on 16 vCPUs (Intel Xeon), summing to 78 s.", "Together these used 4.1 vCPU-hours."]}}